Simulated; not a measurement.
{"film": "amorphous In–Zn oxide (In:Zn = 5:1)", "defect": "an added water molecule", "series": "Water molecules in amorphous In–Zn oxide (In:Zn = 5:1), from site to site", "method": "Plane-wave PAW DFT in our DFT code, at the one k-point (¼, ¼, ¼) and at the film's own fixed lattice. r²SCAN found the structures, with the middle of a smooth cutoff at 330 eV in the searches and then at 540 eV. HSE06, DD-PBE0 and HISS are single points at those structures, at 510 eV. DD-PBE0 has 1/ε∞ = 0.244 of exact exchange, by the film's calculated ε∞, and HISS is a double range-separated hybrid. An even number of electrons was relaxed without spin, and then tested for a lower magnetic state in r²SCAN, but not in the hybrids. \"HSE06, relaxed\" is no single point, but has each structure converged again in HSE06. At each charge DFT relaxed starting structures about the site. Where a first round of those gave a form of the wanted sort, with an even number of electrons, a learned potential proposed more. The lowest form of that sort was taken, which needn't be the lowest in the cell. Where hops were searched, it then settled, step by step, into any lower minimum that it reaches with its charge kept, either over less than 0.2 eV or, if that minimum is no hop away, by a way no higher than its lowest hop. The film wasn't annealed about it. Only the neutral molecule was searched, whole or split into two hydroxyls. For those, each H in turn was also tried on every O within 6 Å of the chosen one, so they needn't be neighbours. The first starts lay within about 3.5 Å of the chosen O, and were followed wherever they relaxed to. No dispersion correction was added, which would lower a molecule's energy in the film. Its turning and rattling are treated as harmonic vibrations, which is crude in a wide void. A formation energy counts from the free molecule at rest. The edges are from a 2×2×2 mesh through Γ. Electrons that spread over more than a quarter of the atoms are the band's, and give no value. Atoms' charges and spins, lengths and harmonic wavenumbers are r²SCAN's, the last with all but the defect's own atoms held. A free energy adds the ideal gases, those atoms' modes and an O₂'s spin states, less the chosen O's three modes for each O of the film that those atoms include or replace, and no other change in the film's vibrations or edges. To see whether the glass itself had relaxed, each of r²SCAN's forms was undone and relaxed, which can miss a gain. A form one hop away wasn't, and may include one. It's the end of a hop that was recorded, and others may end lower. In, Ga and Zn count as bonded to O, F or N within 2.65, 2.35 and 2.5 Å, and to Cl within 0.35 more. Two anions are bonded within 2.1 Å, or 2.3 with Cl. A metal's count of O leaves out an added O₂. Its bond to O is broken or made if it passes that length by 0.15 Å on both sides. Coordinates are in Å from the middle of the defect's anions, or from the O that has most of a lone hole, as are a form's distances to the chosen site and to other forms. The film's change leaves out any atom that is added or taken out, with its bonds.", "film's_making": "The film is modelled by 7 cubic, periodic and stoichiometric cells of 174 atoms, with no surface and no hydrogen of their own. A learned potential cooled each from a melt, at 30 K/ps from 1,900 to 700 K, at no pressure. Most compositions were cooled more slowly, but those like this one then tend to crystallise. 1 more of this film's cells was dropped for beginning to crystallise. r²SCAN relaxed the cells to zero pressure, though a cube keeps a shear stress of about 1 GPa, and aged them: it put a vacancy (neutral, and +2) or a proton at each O, or a hydride beside each metal atom, relaxed, undid that and relaxed again, and kept any form that was over 0.04 eV lower with no O–O or metal–metal bond. A wider search can still find lower ones. A sputtered or ALD film isn't made so, and its structure may differ.", "known_errors": "At 30 sites of ten such defects in three compositions, r²SCAN's search was repeated with up to twice the starts and other random shakes. Of their 55 forms, 51 kept their energy within 0.05 eV. The other four differed by 0.3 to 0.5 eV (20 to 35% of r²SCAN's mean gap), two each way, so a search can miss a lower form. In cells four times as large, relaxed again in r²SCAN at the lower cutoff and with no new search, 55 formation energies moved by 0.13 eV, and 39 levels by 0.12 (root mean squares; both about 9% of that gap). Those of charged added O, of two holes and of two trapped electrons moved by up to 0.5. At the same structures, 16 r²SCAN levels differed in VASP by 0.04 eV, and 47 formation energies by 0.08 (root mean squares; 3 and 6% of that gap).", "lab_check": "No energy or level of this defect in an amorphous film was compared with a measurement, so those and their trends with composition are unchecked. In crystals, the enthalpies of making Zn(OH)₂, GaOOH and In(OH)₃ from their metals' oxides and water vapour were compared with measured ones, at 298 K and with r²SCAN's harmonic modes. HSE06's were 20% off (0.14 eV for each H₂O; a root mean square), within our bar of 0.2 eV, DD-PBE0's 19%, HISS's 18% and r²SCAN's 6%. HSE06's changes between metals were off by 97% of the measured changes (0.2 eV), which misses our bar of 50%, mostly as it binds GaOOH's water too weakly. The other hybrids' were about as far off, and r²SCAN's by 25%.", "cell": {"atoms": "In60 Zn12 O102", "side_Å": 13.3, "film's_density_g/cm³": 6.63}, "site": "cell 1, site 146, an O that was chosen beside its cell's widest void", "cell's_gap_eV": {"r²SCAN": 0.87, "HSE06": 1.89, "DD-PBE0": 2.52, "HISS": 2.82, "HSE06, relaxed": 1.94}, "charges": [{"charge": "0", "starting_structures": "173", "it_is": "two hydroxyls", "its_anions": [{"atom": "O", "its_metals_(and_how_many_O_each_has)": "In at 2.12 Å (6 O), In at 2.12 Å (5 O), In at 2.19 Å (6 O)", "Bader_charge_e": -1.31}, {"atom": "O", "its_metals_(and_how_many_O_each_has)": "Zn at 2.13 Å (5 O), Zn at 2.15 Å (5 O), In at 2.16 Å (5 O)", "Bader_charge_e": -1.27}], "hydrogen": [{"nearest_O_Å": 0.981, "next_O_Å": 2.04, "between_those_O_Å": 3.0, "nearest_O's_metals": "Zn at 2.13 Å (5 O), Zn at 2.15 Å (5 O), In at 2.16 Å (5 O)", "other_H_Å": 4.801, "Bader_charge_e": 0.6}, {"nearest_O_Å": 1.073, "next_O_Å": 1.35, "between_those_O_Å": 2.41, "nearest_O's_metals": "In at 2.12 Å (6 O), In at 2.12 Å (5 O), In at 2.19 Å (6 O)", "other_H_Å": 4.801, "Bader_charge_e": 0.63}], "from_the_chosen_site_Å": 2.86, "film's_change": {"furthest_move": "Zn by 0.53 Å", "move_over_0.5_Å": "1 Zn and 1 O", "bonds_broken": "1 In–O", "bonds_made": "1 Zn–O"}, "atoms_within_3.5_Å_xyz": "O 2.08 -0.17 0.24; In 1.38 1.10 -1.29; O -0.59 0.27 2.10; In 0.88 -1.30 1.57; H 0.50 1.06 2.16; H -1.74 -1.18 -1.45; O 0.13 -2.62 0.21; O -2.79 -0.33 0.07; O -0.38 1.54 -2.35; In -2.18 1.39 1.20; O 1.19 -0.69 -2.61; O 1.43 1.57 2.30; O -1.43 -1.57 -2.30; O 0.94 2.97 -0.39; In 0.43 -2.58 -1.85", "its_own_atoms'_wavenumbers_cm⁻¹": [3453, 1787, 1387, 1227, 1011, 790, 500, 468, 438, 431, 307, 244], "formation_energy_eV": {"r²SCAN": -1.77, "HSE06": -1.54, "DD-PBE0": -1.54, "HISS": -1.74, "HSE06, relaxed": -1.52}, "to_add_for_a_free_energy_eV": {"against": "0.01 bar of H₂O", "100 °C": 0.83}, "lowest_form_of_the_other_sort": {"it_is": "a whole molecule", "its_anions": [{"atom": "O", "its_metals_(and_how_many_O_each_has)": "In at 2.22 Å (5 O)", "Bader_charge_e": -1.3}], "hydrogen": [{"nearest_O_Å": 1.021, "next_O_Å": 1.58, "between_those_O_Å": 2.59, "nearest_O's_metals": "In at 2.22 Å (5 O)", "other_H_Å": 1.638, "Bader_charge_e": 0.65}, {"nearest_O_Å": 1.012, "next_O_Å": 1.58, "between_those_O_Å": 2.53, "nearest_O's_metals": "In at 2.22 Å (5 O)", "other_H_Å": 1.638, "Bader_charge_e": 0.63}], "from_the_chosen_site_Å": 2.63, "film's_change": {"furthest_move": "Zn by 0.50 Å", "bonds_made": "1 Zn–O"}, "its_own_atoms'_wavenumbers_cm⁻¹": [2801, 2644, 1644, 1056, 988, 860, 382, 255, 221], "formation_energy_eV": {"r²SCAN": -1.31, "HSE06": -1.03, "DD-PBE0": -1.03, "HISS": -1.14, "HSE06, relaxed": -1.02}, "to_add_for_a_free_energy_eV": {"against": "0.01 bar of H₂O", "100 °C": 0.83}}}], "two_hydroxyls_over_the_whole_molecule_eV": {"r²SCAN": -0.46, "HSE06": -0.51, "DD-PBE0": -0.51, "HISS": -0.6, "HSE06, relaxed": -0.5}, "note_on_the_runs": "A run of rough relaxations has up to four, with the time of all and the steps of the longest.", "run_times": ["rough r²SCAN relaxations of a search, in our DFT code, 46 runs (174 to 177 atoms): 83 to 2,377 s each on 4 vCPUs (AMD EPYC, Intel Xeon).", "relaxations with a learned potential, and not DFT (177 atoms): 7 s on one shared H100.", "r²SCAN relaxation and single point, in our DFT code, 4 runs (174 to 177 atoms): 238 to 679 s each on 8 vCPUs (AMD EPYC, Intel Xeon).", "single points in HSE06, DD-PBE0, HISS, with the search for lower states, in our DFT code, 2 runs (177 atoms): 44 to 57 s each on one H100.", "HSE06 relaxation and single point, in our DFT code, 2 runs (177 atoms): 23 to 24 s each on one H100.", "r²SCAN force constants by finite differences, in our DFT code, 3 runs (174 to 177 atoms): 435 to 1,873 s each on 8 vCPUs (AMD EPYC, Intel Xeon).", "the molecule H₂O in each method, with its modes, in our DFT code (3 atoms): 172 s on 8 vCPUs (AMD EPYC).", "rough r²SCAN relaxations of a search, in our DFT code (174 atoms): 17 s on one H200.", "r²SCAN relaxation and single point, in our DFT code (174 atoms): 19 s on one H200.", "single points in HSE06, DD-PBE0, HISS, with the search for lower states, in our DFT code (174 atoms): 64 s on one H200.", "HSE06 relaxation and single point, in our DFT code (174 atoms): 21 s on one H200.", "single points in r²SCAN, HSE06, DD-PBE0, HISS, with the search for lower states, in our DFT code (174 atoms): 143 s on one H200.", "single points in HSE06, with the search for lower states, in our DFT code (174 atoms): 45 s on one H200."]}